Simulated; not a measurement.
{"formula": "AgIn2S3Cl", "space_group": "R-3m", "property": "band gap", "method": {"name": "HSE06, without phonons or spin–orbit coupling, but for the values that name the coupling", "program": "dft", "known_error": "In our tests on 80 compounds of Cu or Ag, HSE06 missed the measured gap by 0.35 eV on average, and was usually too narrow."}, "structure": {"cell": {"a": 7.816, "c": 18.511}, "sites": [["Ag", "6c", 0, 0, 0.4152], ["In", "3a", 0, 0, 0], ["In", "9d", 0.5, 0, 0.5], ["S", "18h", 0.1506, 0.8494, 0.0903], ["Cl", "6c", 0, 0, 0.2542]], "relaxed_in": "r²SCAN", "starting_structure": "a calculated one from the Materials Project"}, "values": {"band_gap_eV": 1.94, "gap_type": "direct", "valence_top_at": "Γ", "conduction_bottom_at": "Γ", "least_direct_gap_eV": 1.94, "band_gap_with_spin_orbit_eV": 1.9}, "ground_state": {"method": "r²SCAN", "program": "dft", "energy_above_hull_meV_per_atom": 0, "band_gap_eV": 1.4, "magnetic_order": "none"}, "notes_on_the_results": {"notes": ["The gap with spin–orbit coupling is HSE06's, less the 0.04 eV that the coupling takes from the gap in r²SCAN on this structure."]}, "run_times": {"this_property": ["HSE06 single point with band energies (14 atoms, 4×4×4 k-mesh, bands at 1 k-point): 68 s on 16 vCPUs (Intel Xeon).", "r²SCAN+SOC single point with band energies (14 atoms, 3×3×3 k-mesh, with a search for the band edges over many further k-points): 8 s on 16 vCPUs (AMD EPYC).", "Together these used 20 vCPU-minutes.", "Of these, the runs added for a study of the band edges with spin–orbit coupling (methods run: r²SCAN+SOC) used 2.1 vCPU-minutes.", "A calculation may also rest on runs that weren't added for it."]}}